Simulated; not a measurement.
{"formula": "V3SIBr6", "space_group": "Cm", "property": "refractive index and optical absorption", "method": {"name": "r²SCAN+U+rVV10 by independent particles, moved to HSE06's gap, without excitons, local fields, phonons or spin–orbit coupling", "program": "dft", "known_error": "We have no test on magnets, and in our tests on 54 other crystals with direct gaps over 1.2 eV, it missed the refractive index measured below the gap by 3% on average."}, "notes": ["HSE06 can hold up moments and open a false gap in a compound that is really a metal, as many with one d electron or a mixed valence are.", "The onsets share the error of HSE06's gap. In our tests on 44 magnetic insulators of 3d metals, HSE06 missed the measured gap, mostly an edge of absorption, by 0.7 eV on average, and was usually too wide.", "The remaining notes are on the crystal's structure and ground state.", "In our tests on five chlorides and bromides, the gap in r²SCAN with a U was up to 1.5 eV too narrow.", "r²SCAN+U+rVV10 can choose the wrong magnetic order, or give one to a crystal that really has none.", "With a U, an order of the d orbitals can distort a crystal far more than it really does."], "caution": "Some of these results are doubtful; see the notes after them.", "values": {"refractive_index_at_long_wavelengths": 2.29, "electronic_permittivity": 5.25, "refractive_index_at_589_nm": 2.66, "refractive_index_at_589_nm_by_polarisation": {"at 37° from c": 2.31, "at 38° from a": 2.64, "along b": 2.98}, "birefringence_at_long_wavelengths": 0.303, "birefringence_at_589_nm": 0.674, "abbe_number": null, "onset_of_direct_absorption_at_1_per_μm_eV": 2.17, "onset_above_band_gap_eV": 0.1, "onset_of_direct_absorption_at_10_per_μm_eV": 2.38, "direct_absorption_at_589_nm_per_μm": 0, "efficiency_of_an_ideal_solar_cell_0.5_μm_thick_by_direct_absorption_percent": 18.4}, "structure": {"cell": {"a": 13.011, "b": 7.313, "c": 6.175, "beta": 90.67}, "sites": [["V", "2a", 0, 0, 0], ["V", "4b", 0.2417, 0.2313, 0.9934], ["S", "2a", 0.16, 0, 0.7942], ["I", "2a", 0.8279, 0, 0.2737], ["Br", "2a", 0.3247, 0, 0.2477], ["Br", "2a", 0.6649, 0, 0.7781], ["Br", "4b", 0.0813, 0.2417, 0.2377], ["Br", "4b", 0.4109, 0.2528, 0.7781]], "relaxed_in": "r²SCAN+U+rVV10 (U = 1 eV on V)", "starting_structure": "a calculated one, made by putting other elements into a structure from the Materials Project or the Crystallography Open Database and relaxing it with the learned potential PET-OMat"}, "ground_state": {"method": "r²SCAN+U+rVV10", "program": "dft", "energy_above_hull_meV_per_atom": 42, "magnetic_order": "ferromagnetic", "kind_of_order_is_decided_in_this_method": false}, "notes_on_the_results": {"notes": ["Every transition is moved up by 1.14 eV, which makes the least direct gap 2.11 eV, as in HSE06. The band gap in HSE06 is 2.07 eV, and without phonons nothing is absorbed between the two.", "The transition across r²SCAN+U+rVV10's least direct gap, at Γ, is forbidden or nearly so: its Kane energy 2|p|²/m is under 0.01 eV. The first transition at that point whose mean Kane energy is 1 eV or more lies 2.21 eV higher.", "The polarisations' onsets lie close together: their spread, from where one reaches 1 per μm to where all do, is 0.06 eV.", "Up to 9 eV, the mean ε₂, smoothed by 0.1 eV, has peaks of 2.8 at 2.6 eV, 4.4 at 4.8 eV and 5.9 at 5.7 eV.", "The mean index rises by 0.0972 from 656 to 486 nm, for an Abbe number of 17.1, which doesn't count, since the crystal absorbs at or near those wavelengths.", "Sunlight (AM1.5G) offers 13.1 mA/cm² above the band gap of 2.07 eV, of which a film 500 nm thick on a mirror, with no reflection at its front, absorbs 11.3. With only the radiative loss of a perfect absorber with that gap, a film's efficiency would be 18.4%. That is as uncertain as the absorption near the edge.", "The shift exceeds the gap that it corrects, so the strength of the absorption near the edge is uncertain. Where that absorption is strong, the index is uncertain too, even at long wavelengths. In a magnet one shift for all transitions is crude, and those within an ion's own shell, which colour many such crystals, are missing. Local fields would lower the index and the absorption most for light polarised perpendicular to its layers. In our tests on four layered semiconductors, that index less the one within the layers was 0.2 to 0.6 too high, so a large birefringence may be half the real one, and a small one many times too small or of the wrong sign. If p, d or f levels of I form a band edge, spin–orbit coupling mixes them, which can brighten a weak or forbidden transition, though not one that parity forbids.", "The remaining notes are on the crystal's structure and ground state.", "The crystal's relaxation began in space group P3m1 with 11 atoms in the primitive cell, and didn't keep that symmetry.", "The magnetic order is undecided, since an order that lay near or below parallel spins in rougher runs has no final run on this structure."]}, "run_times": {"this_property": ["HSE06 single point with band energies (11 atoms, 30 k-points, bands at 6 k-points, spin-polarised): 2.3 min on 16 vCPUs (Intel Xeon).", "r²SCAN+U+rVV10 single point with independent-particle optics (11 atoms, 120 k-points, 60-point k-mesh for the optics, 124 bands, k·p interpolation between the k-points, spin-polarised): 67 s on 16 vCPUs (Intel Xeon).", "r²SCAN+U+rVV10 single point with independent-particle optics (11 atoms, 120 k-points, 1 k-point for the optics, 33 empty bands, spin-polarised): 75 s on 16 vCPUs (Intel Xeon).", "Together these used 74 vCPU-minutes."]}}